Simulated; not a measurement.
{"formula": "Ti4Nb3Al", "space_group": "P4/mmm", "property": "optical response and colour of a metal", "method": {"name": "r²SCAN", "program": "dft", "known_error": "In our tests on 21 metals, its reflectance near 633 nm missed the measured one by 4 percentage points in the median, but by 19 to 28 in copper, TiN and AuAl₂, and in an earlier test by 38 in VN."}, "notes": ["The spectrum is that of independent particles, without local fields or spin–orbit coupling. The free electrons' damping isn't calculated, but taken as 0.1 eV. The transitions between bands are smeared by 0.1 eV, and their lifetimes, which would smooth peaks and dips, are left out.", "A reflectance is a flat surface's at normal incidence, and the colour is that of its mirror reflection in daylight. They and ε are means over polarisations. The film is free-standing and has that mean ε, and the sunlight is AM1.5G. The sphere is far smaller than the wavelength, and a value for a range is a mean over photon energy.", "These are the figures of the magnetic order that is given, and can change much with that order. The plasma energy and colour can be far off if the moments are false.", "The lowest plasmon is taken as the first energy at which ε₁ rises through zero with an ε₂ under 2, or under 5 if that zero is sharp. The strongest peak of energy loss can lie far higher. Over 8 eV ε₁ often grazes zero, so the plasmon can be many eV wide, and another zero could have counted. Its energy hasn't been tested against measurement.", "The remaining notes are on the crystal's structure and ground state.", "r²SCAN can give a metal moments that are too large, or that the real one lacks, and can choose the wrong order."], "structure": {"cell": {"a": 4.587, "c": 6.551}, "sites": [["Ti", "4i", 0, 0.5, 0.247], ["Nb", "1a", 0, 0, 0], ["Nb", "1b", 0, 0, 0.5], ["Nb", "1c", 0.5, 0.5, 0], ["Al", "1d", 0.5, 0.5, 0.5]], "relaxed_in": "r²SCAN", "starting_structure": "a calculated one from the Alexandria database"}, "values": {"unscreened_plasma_energy_of_free_electrons_eV": 3.32, "least_unscreened_plasma_energy_over_polarisations_eV": 3.26, "polarisation_of_plasmon_and_onset": "none, as they are those of the mean ε", "lowest_plasmon_eV": 18.39, "interband_onset_eV": null, "reflectance_percent": {"450 nm": 50, "550 nm": 60, "633 nm": 64, "650 nm": 64}, "permittivity_at_633_nm": {"ε1": -9.2, "ε2": 22}, "interband_ε2": {"0.5 eV": 114, "0.75 eV": 92, "1 eV": 62, "1.25 eV": 45, "1.5 eV": 35, "2 eV": 21, "3 eV": 16, "5 eV": 11}, "plasmonic_quality_−ε1/ε2_at_633_nm": 0.41, "colour_CIELAB": {"L*": 81, "a*": 2, "b*": 9, "C*": 9}, "sunlight_absorbed_by_an_opaque_piece_percent": 34, "daylight_through_a_10_nm_film_percent": 24, "width_of_hyperbolic_range_eV": 0.0, "absorption_of_a_small_sphere_in_water_um2_per_um3": {"400 to 700 nm": 15, "700 to 1350 nm": 3.5}, "mean_interband_ε2_from_800_to_2500_nm": 68}, "ground_state": {"method": "r²SCAN", "program": "dft", "energy_above_hull_meV_per_atom": 58, "magnetic_order": "antiferromagnetic"}, "notes_on_the_results": {"notes": ["The free electrons' plasma energy is 3.32 eV (3.3 across c and 3.4 along c). The mean ε₁ first rises through zero at 3.22 eV, but with an ε₂ of 15 that is too damped to count as a plasmon. The lowest zero that is sharp, or has little loss, is the plasmon at 18.39 eV.", "The mean ε₂ of the transitions between bands is already over 1 at 0.3 eV, the lowest energy that is looked at, so no onset is given. A clear window, in which it stays under 1 just above the plasmon, is looked for only where the plasmon lies under 5 eV.", "At 633 nm, depending on the polarisation, it reflects 65% across c and 63% along c, a contrast of 3 points by the unrounded values.", "The absorption of a small sphere of it in water has no strong, clear peak between 0.5 and 5 eV, but rises to 46 μm² per μm³ by 5 eV. The sphere's plasmon needs ε₁ near −3.5 and a small ε₂.", "From 2.47 eV to 3.51 eV, ε₁ is negative for one polarisation and positive for another, and that is the widest of several such stretches. But to count as hyperbolic it has to be larger in size than ε₂ in both, and no such range is 0.05 eV wide. Within that stretch it comes nearest at 2.56 eV, where ε is −1.8 + 15i across c and 1.1 + 14i along c."]}, "run_times": {"this_property": ["r²SCAN single point with independent-particle optics (8 atoms, 640 k-points, 320-point k-mesh for the optics, 124 bands, k·p interpolation between the k-points, spin-polarised): 2.5 min on 4 vCPUs (AMD EPYC)."]}}